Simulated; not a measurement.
{"formula": "FeOCl", "space_group": "Pmmn", "property": "the elastic constants, and the bulk, shear and Young's moduli", "method": {"name": "small strains, starting from the crystal as relaxed in vdW-DF3-opt2", "program": "VASP 6.6.1", "run_in": "vdW-DF3-opt2", "as_run": ["VASP strained the relaxed crystal, in vdW-DF3-opt2."], "by_quantity": ["bulk modulus: vdW-DF3-opt2, Hill's mean"], "in_general": "The cell is strained slightly along each independent direction, its atoms are relaxed, and the elastic constants are read from the stresses, in the ground state's own method and magnetic order. The moduli are Hill's means for a dense polycrystal at 0 K. They say how a perfect crystal gives at first, and nothing of when it yields or breaks. Our DFT code, VASP or ABINIT gives the forces and stresses, and our own scripts fit the constants to them. Outside our DFT code they also relax the atoms, and they correct VASP's stress for its cutoff."}, "notes": ["VASP strained the relaxed crystal, in vdW-DF3-opt2."], "caution": "Some of these results are doubtful; see the notes after them.", "values": {"bulk_modulus_in_GPa": 42, "shear_modulus_in_GPa": 26, "Young's_modulus_in_GPa": 64}, "structure": {"origin_choice": 2, "cell": {"a": 3.354, "b": 3.648, "c": 7.783}, "sites": [["Fe", "2a", 0.25, 0.25, 0.1219], ["O", "2b", 0.25, 0.75, 0.0524], ["Cl", "2b", 0.25, 0.75, 0.667]], "relaxed_in": "vdW-DF3-opt2", "starting_structure": "a measured one from the Crystallography Open Database"}, "notes_on_the_results": {"notes": ["Elastic constants in GPa (atoms relaxed under strains of about 1%, x along a and y in the plane of a and b, averaged over magnetic domains): C₁₁ = 129, C₁₂ = 53.7, C₁₃ = 16.9, C₂₂ = 147, C₂₃ = 13.8, C₃₃ = 35.2, C₄₄ = 13.1, C₅₅ = 16.0, C₆₆ = 46.9.", "A polycrystal, by Hill's mean: bulk modulus 42.3 GPa, shear modulus 25.8 GPa, Young's modulus 64.3 GPa, Poisson's ratio 0.25. The crystal is so anisotropic that the mean is only a rough guide, since Reuss's and Voigt's bounds put the bulk modulus between 31.3 and 53.3 GPa and the shear modulus between 21.3 and 30.3 GPa."]}, "run_times": {"this_calculation": ["The learned potential PET-OMat, finite-difference Hessian to precondition DFT's relaxation, 9 runs (12 atoms): 9 to 11 s each on 4 vCPUs (Intel Xeon), summing to 91 s.", "VASP, vdW-DF3-opt2 relaxation in a fixed cell for the elastic constants, 9 runs (12 atoms, 1,152 k-points, spin-polarised): from 68 min (2 steps) to 4.5 h (6 steps) on 16 vCPUs, summing to 24 h.", "VASP, vdW-DF3-opt2 single point for the elastic constants (12 atoms, 1,152 k-points, spin-polarised): 39 min on 16 vCPUs (Intel Xeon).", "Together these used 392 vCPU-hours."]}}